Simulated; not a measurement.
{"formula": "AlZr3N2", "space_group": "P6_3/mmc", "property": "shifts of the vibrations at Γ with pressure", "method": {"name": "harmonic modes at Γ, from force constants by perturbation theory in r²SCAN, in cells with 2% less and more volume, with the shape and atoms relaxed", "program": "The DFT code, with our own scripts for the modes and their slopes", "known_error": "In our only test on a metal, Sb, the slope was nearly twice the measured one, while in 14 insulators without moments, half of 62 measured slopes, all under 10 cm⁻¹ per GPa, were met within 0.4."}, "notes": ["A Grüneisen parameter is −d ln ν/d ln V, and a slope is that times the frequency over the bulk modulus, both at zero pressure and 0 K.", "In our tests, two codes' Grüneisen parameters differed by up to 0.15 for lines above 170 cm⁻¹, and mostly by up to 0.4 for those from 90 to 150, and none under 90 was compared. For a line near 90 cm⁻¹ that pressure softens fast, they were −5.9 and −4.4.", "In our tests on 20 non-magnetic metals in r²SCAN, 1.5 times the k-points along each axis changed the highest line's Grüneisen parameter by 3% or less in 18, and by 10 and 14% in the other two.", "The k-points can move a metal's low modes far: in our tests a denser mesh raised one by half in one metal, and made a large imaginary one real in another."], "caution": "Some of these results are doubtful; see the notes after them.", "structure": {"cell": {"a": 3.227, "c": 19.819}, "sites": [["Al", "2b", 0, 0, 0.25], ["Zr", "2a", 0, 0, 0], ["Zr", "4f", "1/3", "2/3", 0.1336], ["N", "4f", "1/3", "2/3", 0.566]], "relaxed_in": "r²SCAN", "starting_structure": "a calculated one from the Open Quantum Materials Database"}, "values": {"highest_mode_slope_cm-1_per_GPa": 4.5, "highest_mode_gruneisen_parameter": 1.57, "least_gruneisen_parameter_of_modes_from_50_cm-1": 1.19, "modes": [{"frequency_cm-1": 63, "symmetry": "E2u", "allowed_in": "neither Raman nor infrared", "gruneisen_parameter": 1.7, "slope_cm-1_per_GPa": 0.6, "kinetic_energy_and_motion": "Zr 91%"}, {"frequency_cm-1": 91, "symmetry": "E2g", "allowed_in": "Raman", "gruneisen_parameter": 1.6, "slope_cm-1_per_GPa": 0.8, "kinetic_energy_and_motion": "Zr 81%, Al 17%"}, {"frequency_cm-1": 92, "symmetry": "B2u", "allowed_in": "neither Raman nor infrared", "gruneisen_parameter": 2.0, "slope_cm-1_per_GPa": 1.0, "kinetic_energy_and_motion": "Zr 90%"}, {"frequency_cm-1": 123, "symmetry": "E1g", "allowed_in": "Raman", "gruneisen_parameter": 1.8, "slope_cm-1_per_GPa": 1.2, "kinetic_energy_and_motion": "Zr 98%"}, {"frequency_cm-1": 144, "symmetry": "B1g", "allowed_in": "neither Raman nor infrared", "gruneisen_parameter": 1.4, "slope_cm-1_per_GPa": 1.1, "kinetic_energy_and_motion": "Zr 82%, Al 17%"}, {"frequency_cm-1": 145, "symmetry": "E1u", "allowed_in": "infrared", "gruneisen_parameter": 1.6, "slope_cm-1_per_GPa": 1.4, "kinetic_energy_and_motion": "Zr 86%"}, {"frequency_cm-1": 154, "symmetry": "E2u", "allowed_in": "neither Raman nor infrared", "gruneisen_parameter": 1.7, "slope_cm-1_per_GPa": 1.5, "kinetic_energy_and_motion": "Zr 100%"}, {"frequency_cm-1": 183, "symmetry": "E2g", "allowed_in": "Raman", "gruneisen_parameter": 2.09, "slope_cm-1_per_GPa": 2.2, "kinetic_energy_and_motion": "Al 83%, Zr 17%"}, {"frequency_cm-1": 184, "symmetry": "E1u", "allowed_in": "infrared", "gruneisen_parameter": 2.08, "slope_cm-1_per_GPa": 2.2, "kinetic_energy_and_motion": "Al 79%, Zr 21%"}, {"frequency_cm-1": 193, "symmetry": "A1g", "allowed_in": "Raman", "gruneisen_parameter": 1.45, "slope_cm-1_per_GPa": 1.6, "kinetic_energy_and_motion": "Zr 99%"}, {"frequency_cm-1": 234, "symmetry": "A2u", "allowed_in": "infrared", "gruneisen_parameter": 1.24, "slope_cm-1_per_GPa": 1.6, "kinetic_energy_and_motion": "Zr 89%"}, {"frequency_cm-1": 249, "symmetry": "B2u", "allowed_in": "neither Raman nor infrared", "gruneisen_parameter": 1.19, "slope_cm-1_per_GPa": 1.7, "kinetic_energy_and_motion": "Zr 99%"}, {"frequency_cm-1": 335, "symmetry": "A2u", "allowed_in": "infrared", "gruneisen_parameter": 2.39, "slope_cm-1_per_GPa": 4.5, "kinetic_energy_and_motion": "Al 84%, Zr 16%"}, {"frequency_cm-1": 340, "symmetry": "B1g", "allowed_in": "neither Raman nor infrared", "gruneisen_parameter": 2.35, "slope_cm-1_per_GPa": 4.5, "kinetic_energy_and_motion": "Al 83%, Zr 17%"}, {"frequency_cm-1": 477, "symmetry": "E2u", "allowed_in": "neither Raman nor infrared", "gruneisen_parameter": 1.53, "slope_cm-1_per_GPa": 4.1, "kinetic_energy_and_motion": "N 90%; stretches Zr–N"}, {"frequency_cm-1": 479, "symmetry": "E1u", "allowed_in": "infrared", "gruneisen_parameter": 1.52, "slope_cm-1_per_GPa": 4.1, "kinetic_energy_and_motion": "N 90%; stretches Zr–N"}, {"frequency_cm-1": 485, "symmetry": "B1g", "allowed_in": "neither Raman nor infrared", "gruneisen_parameter": 1.53, "slope_cm-1_per_GPa": 4.2, "kinetic_energy_and_motion": "N 99%; stretches Zr–N"}, {"frequency_cm-1": 489, "symmetry": "A1g", "allowed_in": "Raman", "gruneisen_parameter": 1.4, "slope_cm-1_per_GPa": 3.9, "kinetic_energy_and_motion": "N 99%; stretches Zr–N"}, {"frequency_cm-1": 490, "symmetry": "E1g", "allowed_in": "Raman", "gruneisen_parameter": 1.45, "slope_cm-1_per_GPa": 4.0, "kinetic_energy_and_motion": "N 98%; stretches Zr–N"}, {"frequency_cm-1": 491, "symmetry": "E2g", "allowed_in": "Raman", "gruneisen_parameter": 1.44, "slope_cm-1_per_GPa": 4.0, "kinetic_energy_and_motion": "N 98%; stretches Zr–N"}, {"frequency_cm-1": 494, "symmetry": "A2u", "allowed_in": "infrared", "gruneisen_parameter": 1.65, "slope_cm-1_per_GPa": 4.6, "kinetic_energy_and_motion": "N 88%; stretches Zr–N"}, {"frequency_cm-1": 501, "symmetry": "B2u", "allowed_in": "neither Raman nor infrared", "gruneisen_parameter": 1.57, "slope_cm-1_per_GPa": 4.5, "kinetic_energy_and_motion": "N 89%; stretches Zr–N"}], "bulk_modulus_GPa": 176, "percent_change_of_axes_for_1_percent_of_volume": {"a": 0.32, "c": 0.37}}, "ground_state": {"method": "r²SCAN", "program": "dft", "energy_above_hull_meV_per_atom": 46, "magnetic_order": "none"}, "notes_on_the_results": {"notes": ["If it's really a metal, free electrons largely hide the infrared lines.", "A separate calculation of its harmonic spectrum, by frozen waves, found no imaginary mode at its own wavevectors."]}, "run_times": {"this_property": ["r²SCAN relaxation in a fixed cell, 5 runs (12 atoms, 675 k-points): from 7 s (2 steps) to 22 s (3 steps) on 16 vCPUs, summing to 62 s.", "r²SCAN DFPT Γ-point phonons with their ground state, 3 runs (12 atoms, 675 k-points): 7.1 to 9.0 min each on 16 vCPUs (Intel Xeon), summing to 24 min.", "Together these used 6.7 vCPU-hours."]}}